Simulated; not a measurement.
{"material": "MoSe₂ on WSeTe", "family": "stacked monolayers of transition-metal dichalcogenides", "design": {"first": "WSeTe", "second": "MoSe2"}, "what": "The band offsets of one monolayer on another. The barrier for an electron is the second sheet's conduction edge less the first's, and for a hole the first's valence edge less the second's. Where a sheet's two faces are of different elements, the one named last faces the other sheet. A polar sheet's free structure may be given either way up. No sheet's stability was tested. Structures are Cartesian, in Å.", "method": "Each free sheet is relaxed in r²SCAN+rVV10 within its structure type, after a rough relaxation in PBEsol. Its band edges against the vacuum are HSE06's, with r²SCAN's shift by spin–orbit coupling. A slightly strained common cell, relaxed in r²SCAN+rVV10, adds the dipole that joining makes. It stands for a twisted or incommensurate stack, on which the spacing and binding depend. The sheets' mixing of states and screening of each other are left out, as are excitons, and an alloy is one ordered cell. All is in VASP, without spin polarisation.", "check_against_measurements": {"summary": "Five measured barriers for electrons, all between dichalcogenides of Mo, W or Pt, were missed by 0.07 eV on average, and the difference between two that share a sheet by 0.13 eV, against 0.29 for predicting no change. Three are differences of excitons' energies that neglect their binding, so are probably too small (Baranowski 2017, Catanzaro 2023, Zhao 2024), one is converted from a valence offset (Li 2021, with Goryca 2019's gaps), and the only one from tunnelling spectra was missed by 0.26 eV (Zhang 2025). No polar sheet, no sheet of Zr, Hf or Pd, and no gap or binding energy was checked.", "properties": {"barrier for electrons": {"bar": "missed, with only five measured junctions and four independent changes, where it asks for six of each (their error in a change was 0.13 eV, against 0.29 for predicting none)", "least_change_taken_as_resolved": "0.3 eV"}}, "failed": {"barrier for holes": "an error in a change of 1.12 eV, against a bar of 0.35 and 1.07 for predicting no change, mostly through three doubtful measurements among nine"}}, "first": {"name": "WSeTe", "formula": "WTeSe", "structure_type": "trigonal prisms, like MoS₂", "edges_against_the_facing_vacuum_eV": {"r2SCAN": {"valence": -4.731, "conduction": -3.255}, "HSE06": {"valence": -4.903, "conduction": -3.104}, "HSE06_with_spin_orbit_shift": {"valence": -4.648, "conduction": -3.154}}, "edges_in_this_cell's_zone": ["K", "K"], "gap_eV": 1.493, "least_direct_gap_eV": 1.493, "vacuum_rise_from_far_to_facing_side_eV": -0.772, "before_relaxing": {"symbols": ["Se", "W", "Te"], "cell": [[3.3667, 0.0, 0.0], [-1.68335, 2.915648, 0.0], [0.0, 0.0, 17.626594]], "positions": [[-0.0, 1.943765, 7.0], [0.0, 0.0, 8.681272], [-0.0, 1.943765, 10.626594]]}, "relaxed": {"symbols": ["Se", "W", "Te"], "cell": [[3.420132, 0.0, 0.0], [-1.710066, 2.961921, 0.0], [0.0, 0.0, 17.471381]], "positions": [[-0.0, 1.974614, 7.0], [-0.0, 0.0, 8.614194], [-0.0, 1.974614, 10.471381]]}}, "second": {"name": "MoSe2", "formula": "MoSe2", "structure_type": "trigonal prisms, like MoS₂", "edges_against_the_facing_vacuum_eV": {"r2SCAN": {"valence": -5.551, "conduction": -3.987}, "HSE06": {"valence": -5.744, "conduction": -3.84}, "HSE06_with_spin_orbit_shift": {"valence": -5.643, "conduction": -3.849}}, "edges_in_this_cell's_zone": ["K", "K"], "gap_eV": 1.795, "least_direct_gap_eV": 1.795, "vacuum_rise_from_far_to_facing_side_eV": 0.0, "before_relaxing": {"symbols": ["Se", "Mo", "Se"], "cell": [[3.3536, 0.0, 0.0], [-1.6768, 2.904303, 0.0], [0.0, 0.0, 17.349461]], "positions": [[-0.0, 1.936202, 7.0], [0.0, 0.0, 8.674731], [-0.0, 1.936202, 10.349461]]}, "relaxed": {"symbols": ["Se", "Mo", "Se"], "cell": [[3.307754, 0.0, 0.0], [-1.653877, 2.864599, 0.0], [0.0, 0.0, 17.318361]], "positions": [[-0.0, 1.909733, 7.0], [-0.0, 0.0, 8.65918], [-0.0, 1.909733, 10.318361]]}}, "alignment": "type II, with electrons in MoSe₂ and holes in WSeTe, 0.92 eV apart", "barriers_from_first_into_second_eV": {"electron": -0.571, "hole": 0.872}, "stack": {"principal_strains": [[-0.0163, -0.0163], [0.0171, 0.0171]], "spacing_A": 3.726, "rigid_binding_meV_per_A2": 17.8, "rise_of_second_sheet_by_the_dipole_eV": 0.124, "before_relaxing": {"symbols": ["Se", "W", "Te", "Se", "W", "Te", "Se", "W", "Te", "Se", "W", "Te", "Se", "W", "Te", "Se", "W", "Te", "Se", "W", "Te", "Se", "Mo", "Se", "Se", "Mo", "Se", "Se", "Mo", "Se", "Se", "Mo", "Se", "Se", "Mo", "Se", "Se", "Mo", "Se", "Se", "Mo", "Se"], "cell": [[8.901398, 0.0, 0.0], [-4.450699, 7.708837, 0.0], [0.0, 0.0, 24.218742]], "positions": [[3.814885, 0.734175, 7.0], [5.722327, 1.101262, 8.614194], [3.814885, 0.734175, 10.471381], [3.179071, 4.037962, 7.0], [5.086513, 4.40505, 8.614194], [3.179071, 4.037962, 10.471381], [0.635814, 1.835437, 7.0], [2.543256, 2.202525, 8.614194], [0.635814, 1.835437, 10.471381], [2.543256, 7.341749, 7.0], [0.0, 0.0, 8.614194], [2.543256, 7.341749, 10.471381], [-0.0, 5.139225, 7.0], [1.907442, 5.506312, 8.614194], [-0.0, 5.139225, 10.471381], [6.358141, 2.9367, 7.0], [-0.635814, 3.303787, 8.614194], [6.358141, 2.9367, 10.471381], [-3.179071, 6.240487, 7.0], [-1.271628, 6.607574, 8.614194], [-3.179071, 6.240487, 10.471381], [2.217442, 4.942137, 17.218742], [1.581628, 6.777574, 15.559562], [2.217442, 4.942137, 13.900381], [4.760699, 2.739612, 17.218742], [4.124885, 4.57505, 15.559562], [4.760699, 2.739612, 13.900381], [7.303956, 0.537087, 17.218742], [6.668141, 2.372525, 15.559562], [7.303956, 0.537087, 13.900381], [-0.961628, 3.840874, 17.218742], [-1.597442, 5.676312, 15.559562], [-0.961628, 3.840874, 13.900381], [1.581628, 1.63835, 17.218742], [0.945814, 3.473787, 15.559562], [1.581628, 1.63835, 13.900381], [-0.325814, 7.144662, 17.218742], [3.489071, 1.271262, 15.559562], [-0.325814, 7.144662, 13.900381], [5.396513, 6.043399, 17.218742], [0.31, 0.17, 15.559562], [5.396513, 6.043399, 13.900381]]}, "relaxed": {"symbols": ["Se", "W", "Te", "Se", "W", "Te", "Se", "W", "Te", "Se", "W", "Te", "Se", "W", "Te", "Se", "W", "Te", "Se", "W", "Te", "Se", "Mo", "Se", "Se", "Mo", "Se", "Se", "Mo", "Se", "Se", "Mo", "Se", "Se", "Mo", "Se", "Se", "Mo", "Se", "Se", "Mo", "Se"], "cell": [[8.901398, 0.0, 0.0], [-4.450699, 7.708837, 0.0], [0.0, 0.0, 24.52566]], "positions": [[3.814713, 0.734522, 7.000673], [5.722142, 1.101058, 8.636271], [3.813463, 0.736546, 10.518567], [3.179508, 4.037931, 7.000704], [5.087244, 4.404368, 8.635297], [3.180397, 4.036862, 10.518199], [0.635748, 1.835363, 7.000332], [2.542581, 2.202904, 8.635657], [0.632001, 1.836344, 10.515599], [2.543079, 7.34179, 7.0003], [-0.000813, 0.000168, 8.633713], [2.542143, 7.337663, 10.515621], [-1.7e-05, 5.13945, 7.000719], [1.907618, 5.505216, 8.635261], [0.001127, 5.139849, 10.519851], [6.358049, 2.936262, 7.000735], [-0.636318, 3.30422, 8.635461], [6.359717, 2.936412, 10.519468], [-3.179067, 6.240452, 7.0], [-1.270432, 6.608479, 8.634988], [-3.176886, 6.241958, 10.511021], [2.217082, 4.941902, 17.525], [1.581579, 6.778019, 15.884379], [2.215827, 4.944307, 14.241417], [4.760299, 2.739668, 17.525348], [4.123584, 4.574564, 15.88496], [4.760131, 2.738902, 14.240456], [7.304182, 0.537357, 17.525651], [6.667906, 2.373275, 15.884852], [7.304252, 0.541306, 14.244606], [-0.961073, 3.841125, 17.525349], [-1.597186, 5.675378, 15.884341], [-0.962376, 3.838839, 14.240206], [1.581788, 1.638348, 17.525161], [0.945955, 3.47397, 15.883532], [1.586418, 1.63808, 14.244539], [-0.325716, 7.14452, 17.52527], [3.489913, 1.270715, 15.885095], [-0.325314, 7.143383, 14.241788], [5.39654, 6.043319, 17.52566], [0.310285, 0.170608, 15.885149], [5.393905, 6.041331, 14.249592]]}}, "run_times": ["r²SCAN+rVV10 relaxation of a free sheet in VASP, on 9×9 k-points (3 atoms): 325 s on 16 vCPUs (Intel Xeon).", "r²SCAN and HSE06 bands of a free sheet in VASP, on 18×18 k-points, 2 runs (3 atoms): 241 to 258 s each on 16 vCPUs (Intel Xeon).", "r²SCAN bands of a free sheet with spin–orbit coupling in VASP, on 36×36 k-points, 2 runs (3 atoms): 333 to 449 s each on 16 vCPUs (AMD EPYC, Intel Xeon).", "r²SCAN+rVV10 relaxation of a free sheet in VASP, on 10×10 k-points (3 atoms): 293 s on 16 vCPUs (Intel Xeon).", "r²SCAN+rVV10 search for the stack's spacing in VASP, on 3×3 k-points (42 atoms): 2,782 s on 16 vCPUs (AMD EPYC).", "r²SCAN+rVV10 relaxation of the stack in VASP, on 3×3 k-points (42 atoms): 1,389 s on 16 vCPUs (AMD EPYC).", "r²SCAN+rVV10 energy and dipole of the stack in VASP, on 3×3 k-points (42 atoms): 1,022 s on 16 vCPUs (AMD EPYC).", "r²SCAN+rVV10 energy and dipole of the stack's lower sheet in VASP, on 3×3 k-points (21 atoms): 455 s on 16 vCPUs (AMD EPYC).", "r²SCAN+rVV10 energy and dipole of the stack's upper sheet in VASP, on 3×3 k-points (21 atoms): 684 s on 16 vCPUs (AMD EPYC)."]}